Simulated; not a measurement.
{"formula": "Ba3Sn4Ge2", "space_group": "C2/m", "property": "orbital make-up of the electronic states", "method": {"name": "r²SCAN, with Löwdin's projections of the states", "program": "our DFT code", "known_error": "In our tests on 61 crystals, our DFT code and VASP agreed within 0.05 eV on a centre and 1 point on a share nine times in ten, but another choice of orbitals often changes a share by 10 to 60% of itself, and typically moves a centre by 0.1 eV, or by 0.3 for an early metal's d and 0.7 for a metal's p."}, "notes": ["Our DFT code projects the states on free atoms' orbitals, made orthogonal by Löwdin's method, and our own script averages over energy, so counts and shares are approximate.", "A shell's centre is the mean energy of the middle 80% of its filled states, over all its element's atoms, and its marks are the means around their 10% and 90% points. Its count includes its share of the bonds, so a formally empty shell has one too.", "Energies are from the Fermi level, and states are counted down to −17 eV. A shell may have gaps between its marks, so its centre is a mean and needn't be a level. Weight in a distant band can pull a mark far out, and the centre too.", "Densities of states are of both spins, and are converged to about 5%, except beside narrow peaks and in dips. Those at the Fermi level are averaged over about 0.1 eV, so beside a steep edge they take in its tail.", "The rest of the states lies in shells that aren't named, such as most elements' outer s, or in no orbital, as between the atoms. Most metals' empty p shells aren't projected on, so their neighbours' counts and shares take in part of that weight.", "The empty d shell of Ba is projected on for the shares, and not for the counts.", "The d shell of Ba is wide enough to take in part of the neighbours' states, so its weight at the Fermi level can be too high.", "These states are calculated without spin–orbit coupling, which would split Ba 5p and Sn 5p."], "caution": "The crystal's structure or ground state is in some doubt; see the notes after the results.", "structure": {"cell": {"a": 13.66, "b": 4.564, "c": 9.606, "beta": 89.79}, "sites": [["Ba", "2a", 0, 0, 0], ["Ba", "4i", 0.3433, 0, 0.3402], ["Sn", "4i", 0.0868, 0, 0.4041], ["Sn", "4i", 0.2501, 0, 0.9045], ["Ge", "4i", 0.4277, 0, 0.7656]], "relaxed_in": "r²SCAN", "starting_structure": "a calculated one from the Alexandria database"}, "values": {"filled_shells": {"Ba 5p": {"electrons_per_atom": 5.9, "centre_eV": -14.29, "lower_mark_eV": -14.5, "upper_mark_eV": -13.9}, "Sn 5s": {"electrons_per_atom": 1.5, "centre_eV": -7.52, "lower_mark_eV": -10.0, "upper_mark_eV": -4.0}, "Sn 5p": {"electrons_per_atom": 3.0, "centre_eV": -2.69, "lower_mark_eV": -7.6, "upper_mark_eV": -1.0}, "Ge 4s": {"electrons_per_atom": 1.6, "centre_eV": -8.62, "lower_mark_eV": -10.2, "upper_mark_eV": -4.5}, "Ge 4p": {"electrons_per_atom": 3.2, "centre_eV": -2.88, "lower_mark_eV": -7.3, "upper_mark_eV": -1.1}}, "states_at_the_fermi_level_per_eV_per_atom": 0.03, "mean_states_per_eV_per_atom_in_ranges_from_the_fermi_level": {"−1.5 to 0 eV": 0.34, "−0.3 to 0 eV": 0.061, "0 to 0.3 eV": 0.093, "0 to 1.5 eV": 0.5}, "shares_at_the_fermi_level_percent": {"Ba 5d": 33, "Sn 5p": 28, "Ge 4p": 18, "Sn 5s": 7, "Ge 4s": 7, "the rest": 6}, "states_at_the_fermi_level_per_eV_per_atom_of_its_element": {"Ba 5d": 0.03, "Sn 5s": 0.005, "Sn 5p": 0.019, "Ge 4s": 0.009, "Ge 4p": 0.025}}, "ground_state": {"method": "r²SCAN", "program": "our DFT code", "energy_above_hull_meV_per_atom": 15, "magnetic_order": "none"}, "notes_on_the_results": {"notes": ["Within 1.5 eV of the Fermi level the density of states, per eV and atom and averaged over about 0.1 eV, is highest (0.92) at +1.20 eV. Within 1.5 eV of the Fermi level it is lowest (0.026) at +0.05 eV.", "The remaining notes are on the crystal's structure and ground state.", "The crystal's relaxation moved far from the starting structure.", "The ground state's bands, in r²SCAN, touch or overlap only slightly, and that functional can close a real gap."]}, "run_times": {"this_property": ["Our DFT code, r²SCAN single point with density of states, 2 runs (9 atoms, 147 k-points, 1,575-point k-mesh for the density of states): 54 to 70 s each on 16 vCPUs (AMD EPYC).", "Of these, the runs added for the analysis of the shells (methods run: r²SCAN) used 14 vCPU-minutes.", "Of these, the runs added for the analysis of the Fermi level (methods run: r²SCAN) used 19 vCPU-minutes.", "A calculation may also rest on runs that weren't added for it."]}}